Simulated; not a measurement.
{"material": "amorphous SiO₂/largely crystalline HfO₂ with an oxide layer of 75% Al and 25% Ba", "family": "dipole layers between amorphous silica and largely crystalline hafnia", "design": {"dopant": "Ba", "codopant": "Al", "share": 75}, "added_cations_1e14_per_cm2": {"Al": 5.44, "Ba": 1.81}, "method": "Learned potentials made this structure. NEP89 quenched the two films, and PET-MAD relaxed them, and then, with every mass set to 25 u, melted the middle of the stack at 5000 K, held it at 3200 K for 4.5 ps, cooled it to 1400 K in 9 ps and then to 100 K, and relaxed it. r²SCAN at 500 eV (PAW, Γ point, dipole correction) then relaxed it for up to 12 steps, towards 0.12 eV/Å. Atoms tagged 0 stayed where the potentials put them, and those tagged 2 moved as one body. The undoped stacks' and crystalline oxides' values were calculated beforehand in the DFT code, with the same PAW files. A threshold shift is the vacuum step of a blank, which is the same stack with a layer of HfO₂, less this stack's.", "check_against_measurements": "This method missed its check: for six elements, differences between mean shifts were 0.32 V off, where 0.25 was allowed and predicting no change gives 0.44. That supports a large change's direction, and not its size. The other quantities are unchecked. Measured with Al alone, in other stacks: +40 mV for each 10¹⁴/cm² (Suarez-Segovia et al., IEEE Electron Device Letters), and +0.12 V for 0.56 nm of its oxide (Zheng et al., IEEE Transactions on Electron Devices, 2022). No measured shift was compared for Ba.", "limits": "There is no silicon channel, gate metal or fixed charge, and the layer was put at the interface by hand. The potentials have no explicit long-range electrostatics. PET-MAD's energies favour large dipoles more than r²SCAN's do, so it probably exaggerates differences between layers. The slab's free faces can set its gap. The melt's height is fixed by an assumed volume for each oxide, which the added thickness mostly repeats.", "note": "This is one small glass. Its step scatters from glass to glass by 0.6 to 1.2 V, depending on the layer, so only the mean of many is a prediction. A state's shares are as the DFT code divides it among the atoms, and another division would give other shares.", "zero_of_the_shifts": "The blank only adds HfO₂ to HfO₂, which should shift nothing, yet its vacuum step lies 0.26 ± 0.05 V from that of the stack with no layer, for an unknown cause. So the zero of these shifts is unsure by about that much, and those from the blank were mostly more negative than the measured ones.", "threshold_shift_of_all_cells_V": {"mean": -0.43, "standard_error": 0.08, "cells": 127, "mean_from_the_stack_with_no_layer": -0.165}, "r2SCAN": {"vacuum_step_hafnia_less_silica_eV": -0.86, "slab_gap_eV": 4.192, "highest_filled_state_shares": {"Si": 0.04, "O": 0.95, "Hf": 0.0, "Al": 0.0, "Ba": 0.01}, "lowest_empty_state_shares": {"Si": 0.0, "O": 0.4, "Hf": 0.6, "Al": 0.0, "Ba": 0.0}, "threshold_shift_V": -1.053, "largest_force_left_eV_per_angstrom": 0.086, "dopants": {"Al": {"effective_coordination_number": 4.42, "oxygen_bond_angstrom": 1.808, "share_of_its_oxygens_on_Si": 0.43, "share_of_its_oxygens_on_Hf": 0.62}, "Ba": {"effective_coordination_number": 3.48, "oxygen_bond_angstrom": 2.599, "share_of_its_oxygens_on_Si": 1.0, "share_of_its_oxygens_on_Hf": 0.0}}, "Si_O_Si_bridges": 41, "oxygens_on_one_Si": 14, "O_O_bonds": 0}, "structure_from_the_learned_potentials": {"cell_angstrom": [10.5, 10.5, 29.0], "elements": "Si Si O O O O Si Si O Si Si Si O O Si O O O O O Si Si Si O Si Si O O Si Si O Si O O O O O Si Si O O O O O O O O O O O Si O Si O O O Si O O O Si O O O O O O O O Si Si O O O O O O O O Hf Hf O Hf Hf O O Hf O O Hf Hf O O O Hf O O O O O O O Hf O O Hf Hf Hf Hf O O Hf Hf O O O Hf Hf O O O O O O Hf O O Hf Hf O O O O Hf O O Hf O O O Hf O Hf O Al Al O O O Al Ba O O O O Al O O Al O Al O Ba", "tags": "0101000101110111110101010110000011101111000110111011010110100001100110101222221122222221122112121212111111122221122122211121221212122111112211111111111111111111111", "positions_angstrom": [[0.085, 1.847, 6.374], [1.198, 8.304, 9.57], [5.733, 1.923, 9.037], [1.637, 4.891, 11.111], [9.48, 2.924, 5.743], [9.494, 8.159, 6.314], [8.336, 3.964, 6.37], [1.133, 0.578, 14.303], [6.788, 7.422, 6.084], [3.182, 4.374, 11.11], [6.989, 1.994, 10.15], [5.08, 6.922, 10.885], [6.843, 3.628, 5.795], [4.866, 7.629, 12.304], [5.482, 8.4, 13.561], [1.7, 4.718, 14.557], [4.116, 5.632, 10.825], [6.596, 9.464, 13.009], [8.656, 5.58, 6.266], [9.673, 5.033, 12.069], [0.212, 9.227, 6.665], [8.82, 4.346, 10.866], [4.4, 2.756, 8.642], [1.257, 9.889, 15.433], [8.275, 7.118, 6.746], [0.512, 5.944, 11.618], [1.601, 9.418, 10.615], [4.267, 8.167, 5.303], [3.259, 9.254, 6.053], [3.869, 7.798, 8.421], [1.657, 8.867, 5.942], [5.261, 3.991, 6.056], [5.098, 1.121, 13.416], [8.42, 8.157, 10.869], [10.287, 6.18, 15.685], [4.216, 2.88, 5.431], [2.602, 0.665, 13.544], [4.004, 0.357, 14.318], [7.961, 6.983, 9.938], [3.486, 3.263, 9.905], [1.594, 2.156, 5.825], [10.28, 0.24, 6.178], [2.362, 7.375, 8.849], [4.718, 8.024, 9.757], [1.156, 1.819, 15.414], [8.092, 7.309, 8.366], [8.326, 1.531, 9.351], [3.318, 3.561, 12.485], [7.438, 3.449, 10.862], [3.715, 9.208, 7.624], [5.816, 5.865, 15.076], [7.662, 1.101, 13.977], [5.203, 6.975, 5.982], [8.744, 5.553, 9.85], [8.313, 3.641, 7.95], [4.325, 9.257, 14.311], [6.561, 0.608, 12.94], [0.012, 2.103, 7.976], [0.416, 7.112, 10.489], [4.516, 6.73, 7.422], [3.172, 1.799, 6.102], [5.078, 5.465, 5.356], [3.427, 1.845, 7.713], [0.735, 6.671, 13.081], [9.953, 3.342, 10.186], [3.462, 0.288, 5.546], [4.916, 3.97, 7.668], [6.03, 3.998, 18.022], [6.713, 1.007, 11.382], [9.313, 2.744, 8.844], [1.048, 6.236, 14.653], [0.502, 9.185, 8.284], [8.441, 2.448, 16.383], [4.346, 4.316, 21.884], [1.869, 2.56, 23.642], [4.678, 6.065, 23.696], [9.928, 2.558, 23.697], [1.869, 6.063, 23.643], [4.757, 5.835, 16.289], [9.782, 6.213, 17.643], [3.235, 9.562, 22.169], [7.118, 9.564, 23.641], [5.823, 7.811, 23.271], [0.572, 4.308, 23.272], [4.346, 0.813, 21.885], [1.818, 7.813, 21.684], [0.571, 7.809, 23.27], [0.473, 9.496, 19.868], [6.017, 2.633, 15.909], [0.574, 0.808, 23.272], [8.486, 9.561, 22.169], [2.95, 9.573, 20.024], [5.808, 6.067, 19.675], [9.598, 0.81, 21.884], [4.458, 2.714, 17.252], [7.068, 7.809, 21.684], [3.892, 0.804, 15.863], [1.869, 9.561, 23.642], [0.5, 8.14, 17.598], [7.12, 6.064, 23.644], [2.805, 7.254, 17.861], [0.48, 0.641, 17.821], [7.206, 4.542, 19.599], [3.354, 4.289, 18.146], [5.445, 1.266, 18.399], [1.794, 7.829, 19.545], [1.831, 4.203, 19.476], [3.235, 6.065, 22.169], [5.821, 0.811, 23.272], [4.677, 9.562, 23.696], [7.116, 2.561, 23.641], [5.036, 9.813, 17.536], [9.667, 9.527, 18.448], [9.929, 6.059, 23.694], [1.818, 4.312, 21.686], [6.511, 10.331, 16.34], [8.485, 2.559, 22.17], [8.486, 6.06, 22.169], [4.675, 2.565, 23.697], [5.571, 7.864, 17.848], [2.963, 2.548, 20.159], [8.27, 9.487, 20.042], [9.596, 4.307, 21.885], [8.063, 2.63, 19.887], [3.235, 2.564, 22.169], [7.068, 0.811, 21.685], [0.451, 2.58, 19.668], [5.82, 4.313, 23.273], [9.641, 2.474, 18.107], [7.066, 4.313, 21.686], [8.319, 6.134, 20.045], [1.818, 0.814, 21.684], [9.596, 7.81, 21.882], [6.931, 7.806, 19.463], [8.493, 7.776, 18.03], [0.568, 5.955, 19.14], [7.014, 0.73, 19.589], [3.359, 3.339, 15.606], [4.347, 7.814, 21.882], [9.928, 9.559, 23.696], [1.831, 0.866, 19.587], [2.934, 9.616, 17.304], [4.378, 6.09, 18.185], [5.851, 9.59, 19.487], [2.042, 0.579, 16.677], [3.555, 4.219, 14.093], [7.204, 5.206, 15.56], [8.504, 0.704, 18.241], [0.073, 0.546, 13.15], [7.201, 1.318, 15.67], [9.322, 8.809, 12.943], [0.661, 3.801, 17.339], [6.536, 6.403, 10.507], [2.73, 1.687, 17.876], [6.208, 7.383, 14.564], [7.25, 3.822, 16.591], [8.585, 4.481, 17.94], [4.993, 5.134, 13.89], [1.605, 3.472, 15.893], [2.119, 7.279, 15.178], [1.998, 8.301, 16.56], [2.98, 6.068, 20.066], [1.507, 1.251, 11.01]]}, "structure_after_r2SCAN": {"cell_angstrom": [10.5, 10.5, 29.0], "elements": "Si Si O O O O Si Si O Si Si Si O O Si O O O O O Si Si Si O Si Si O O Si Si O Si O O O O O Si Si O O O O O O O O O O O Si O Si O O O Si O O O Si O O O O O O O O Si Si O O O O O O O O Hf Hf O Hf Hf O O Hf O O Hf Hf O O O Hf O O O O O O O Hf O O Hf Hf Hf Hf O O Hf Hf O O O Hf Hf O O O O O O Hf O O Hf Hf O O O O Hf O O Hf O O O Hf O Hf O Al Al O O O Al Ba O O O O Al O O Al O Al O Ba", "tags": "0101000101110111110101010110000011101111000110111011010110100001100110101222221122222221122112121212111111122221122122211121221212122111112211111111111111111111111", "positions_angstrom": [[0.085, 1.847, 6.374], [1.196, 8.296, 9.566], [5.733, 1.923, 9.037], [1.688, 4.858, 11.134], [9.48, 2.924, 5.743], [9.494, 8.159, 6.314], [8.336, 3.964, 6.37], [1.394, 0.61, 14.258], [6.788, 7.422, 6.084], [3.248, 4.398, 11.095], [7.011, 2.016, 10.114], [5.115, 6.964, 10.878], [6.843, 3.628, 5.795], [4.897, 7.689, 12.295], [5.667, 8.431, 13.485], [2.032, 4.831, 14.497], [4.145, 5.679, 10.789], [6.75, 9.496, 12.894], [8.656, 5.58, 6.266], [9.721, 5.042, 12.063], [0.212, 9.227, 6.665], [8.855, 4.364, 10.864], [4.4, 2.756, 8.642], [1.562, 9.967, 15.425], [8.275, 7.118, 6.746], [0.571, 5.934, 11.613], [1.599, 9.41, 10.608], [4.267, 8.167, 5.303], [3.259, 9.254, 6.053], [3.869, 7.798, 8.421], [1.657, 8.867, 5.942], [5.261, 3.991, 6.056], [5.329, 1.184, 13.402], [8.531, 8.176, 10.864], [10.618, 6.269, 15.69], [4.216, 2.88, 5.431], [2.844, 0.639, 13.464], [4.242, 0.39, 14.267], [8.016, 7.014, 9.948], [3.496, 3.281, 9.89], [1.594, 2.156, 5.825], [10.28, 0.24, 6.178], [2.362, 7.375, 8.849], [4.734, 8.051, 9.741], [1.484, 1.901, 15.307], [8.092, 7.309, 8.366], [8.337, 1.526, 9.319], [3.5, 3.601, 12.454], [7.47, 3.462, 10.841], [3.715, 9.208, 7.624], [6.172, 5.89, 14.911], [7.916, 1.098, 13.864], [5.203, 6.975, 5.982], [8.762, 5.565, 9.846], [8.313, 3.641, 7.95], [4.592, 9.298, 14.338], [6.752, 0.635, 12.88], [0.012, 2.103, 7.976], [0.455, 7.078, 10.471], [4.516, 6.73, 7.422], [3.172, 1.799, 6.102], [5.078, 5.465, 5.356], [3.427, 1.845, 7.713], [0.848, 6.676, 13.054], [9.97, 3.346, 10.176], [3.462, 0.288, 5.546], [4.916, 3.97, 7.668], [6.456, 4.12, 17.908], [6.79, 1.003, 11.319], [9.313, 2.744, 8.844], [1.322, 6.32, 14.601], [0.502, 9.185, 8.284], [8.808, 2.546, 16.254], [4.814, 4.492, 21.749], [2.337, 2.737, 23.507], [5.146, 6.242, 23.561], [10.396, 2.734, 23.562], [2.337, 6.239, 23.508], [5.165, 5.901, 16.165], [10.158, 6.377, 17.661], [3.703, 9.738, 22.034], [7.586, 9.74, 23.506], [6.291, 7.988, 23.136], [1.04, 4.484, 23.136], [4.814, 0.99, 21.75], [2.286, 7.989, 21.548], [1.039, 7.985, 23.135], [0.933, 9.669, 19.76], [6.374, 2.75, 15.801], [1.042, 0.985, 23.137], [8.954, 9.738, 22.034], [3.446, 9.745, 19.899], [6.265, 6.223, 19.535], [10.066, 0.986, 21.749], [4.842, 2.872, 17.166], [7.536, 7.985, 21.548], [4.16, 0.867, 15.798], [2.337, 9.737, 23.507], [0.883, 8.253, 17.543], [7.588, 6.24, 23.508], [3.188, 7.338, 17.662], [0.86, 0.807, 17.736], [7.638, 4.702, 19.462], [3.771, 4.441, 18.042], [5.81, 1.414, 18.312], [2.289, 8.039, 19.389], [2.244, 4.35, 19.359], [3.702, 6.241, 22.034], [6.289, 0.988, 23.136], [5.145, 9.738, 23.561], [7.584, 2.737, 23.506], [5.362, 9.968, 17.478], [10.089, 9.689, 18.364], [10.397, 6.236, 23.559], [2.286, 4.488, 21.551], [6.827, 10.454, 16.259], [8.953, 2.735, 22.035], [8.953, 6.236, 22.034], [5.143, 2.741, 23.562], [5.919, 8.027, 17.753], [3.413, 2.709, 20.027], [8.704, 9.665, 19.929], [10.064, 4.484, 21.75], [8.506, 2.783, 19.75], [3.703, 2.74, 22.034], [7.536, 0.987, 21.55], [0.864, 2.734, 19.567], [6.288, 4.489, 23.137], [10.031, 2.612, 18.003], [7.533, 4.489, 21.551], [8.797, 6.287, 19.863], [2.286, 0.99, 21.549], [10.064, 7.987, 21.747], [7.342, 7.976, 19.34], [8.868, 7.973, 17.91], [1.016, 6.085, 19.07], [7.425, 0.896, 19.462], [3.697, 3.417, 15.514], [4.815, 7.99, 21.747], [10.396, 9.735, 23.561], [2.251, 1.035, 19.475], [3.218, 9.723, 17.305], [4.79, 6.244, 18.061], [6.284, 9.747, 19.372], [2.395, 0.7, 16.608], [3.861, 4.295, 14.011], [7.583, 5.26, 15.349], [8.889, 0.835, 18.101], [0.282, 0.524, 13.16], [7.533, 1.422, 15.569], [9.43, 8.797, 12.982], [1.058, 3.899, 17.25], [6.586, 6.476, 10.543], [3.1, 1.849, 17.764], [6.521, 7.414, 14.378], [7.647, 3.934, 16.458], [8.979, 4.616, 17.792], [5.32, 5.156, 13.749], [1.952, 3.552, 15.795], [2.389, 7.413, 15.021], [2.331, 8.419, 16.429], [3.461, 6.279, 19.92], [1.574, 1.25, 10.96]]}, "run_times": ["melt and quench of 2 cells with the learned potential PET-MAD, 64 runs (163 atoms): 2,420 to 5,878 s each on 4 vCPUs (AMD EPYC, Intel Xeon).", "r²SCAN relaxation, 127 runs (163 atoms): 106 to 1,000 s each on 16 vCPUs (AMD EPYC, Intel Xeon).", "HSE06 single point, 4 runs (163 atoms): 404 to 1,352 s each on 16 vCPUs (AMD EPYC, Intel Xeon)."]}